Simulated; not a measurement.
{"property": "local vibrational modes of a defect", "host": "bulk 2H-MoS₂", "formula": "MoS2", "defect": "an interstitial H", "symbol": "H_i", "charge": "0", "space_group_of_the_host": "P6_3/mmc", "series": ["Local modes of an interstitial atom in bulk 2H-MoS₂", "Local modes of H_i in bulk 2H-MoS₂, by charge", "Local modes of H_i(0) across hosts"], "method": "Every value is calculated by DFT, and not measured, in the plane-wave PAW program VASP 6.6.1, and is in the meta-GGA r²SCAN unless it's under another method's name. The cell has 72 sites, on the measured lattice (Physical Review B 65, 0921051, 2002), with one mean-value k-point, a cutoff of 500 eV and the PAW files H_GW, Mo_sv_GW and S_GW. Each run began with a rough one in PBEsol. The form and spin that it starts from were the lowest at this charge in HSE06, in a search of many sites, shapes and spins in our DFT code, on an earlier build, in which this charge is stable for some Fermi levels. That leaves out states whose carrier spreads into the host's bands. Such a search misses a lower form in about 4% of cases. r²SCAN relaxed that start, and moved the light atom (H#1) by ±0.02 Å along three axes. The other force constants began as the perfect supercell's in r²SCAN, with guessed springs for new bonds. Those that a local mode needs were then calculated, by further moves along it, until at least 95% of it lay along calculated moves. That analysis is by our own code. To compare methods, the screened hybrid HSE06 and the GGAs PBEsol and RPBE were each set to relax the defect in that cell, and to move it there along the highest of those modes, up to three (only the highest of a degenerate set), allowing for a small change in their shape. All keep that one lattice. Each method's own would change its values. A stretch's anharmonic levels solve Schrödinger's equation on r²SCAN's curve along that mode alone. That leaves out its coupling to bends, rotation and the neighbours' own motion, which matters most for H between two atoms or in a strong hydrogen bond. There is no dispersion term, spin–orbit coupling, temperature or zero-point expansion of the lattice.", "lab_check": "For modes of H, r²SCAN passed a check against 43 measured lines, mostly stretches, in Si, Ge, III–V and II–VI compounds and oxides. Taking the anharmonic fundamental where one is given, it was 3.3% off on average and 12% at worst, and its changes between defects in one host were 15% off, with the right sign in all 61 that were over 3%. Ten of those stretches have only a harmonic value, which was 5% too high on average. With the same anharmonic shifts, HSE06 was about 4% off (mostly too high), PBEsol 6% (mostly too low) and RPBE 3%. Over both H and heavier atoms, 45 isotope shifts were 4.6% off. Most of the measured lines were read in abstracts, reviews and tables, and no mode in a gap of the host's bands was among them.", "known_error": "In 95 defects in oxides, nitrides and other crystals with wide gaps, a cell of about twice this size changed local modes by 0.5% on average and 2.6% at most, but for one that relaxed otherwise. A 2×2×2 k-mesh changed those of about 120 defects by 0.2% on average and 3% at most. Harder PAW files at 950 eV changed 115 defects' modes by 0.5% on average and 7% at most. Moving every atom changed three defects' by at most 0.2%. A mode near a band's edge can count as local in one cell and not in another, and one can be missed if it's weakly localised, above all in a gap, or if it lies mostly on a displaced neighbour. Under 1,000 cm⁻¹ HSE06's values, which come from its forces, are now and then rough. ", "definitions": "A local mode here lies outside the perfect crystal's phonon bands (over 1% above their top, or in a gap and 2.5% clear of them), and has at least 30% of its kinetic energy on the light atoms and their neighbours. The defect's other atoms may have modes of their own, which are given apart, and only where they were calculated and lie over 2% above the bands. The point group is that of the atoms within about 3 Å of the defect, to 0.05 Å. Modes that it makes degenerate are given as one, at their mean, since the cell's shape and its k-points can split them, and can lower the point group too. Wavenumbers are harmonic unless they're called anharmonic, and are for each element's commonest isotope. Whether a mode shows in infrared absorption or Raman scattering isn't calculated. A light atom's force constants and own wavenumbers are with every other atom held, along its three principal axes, and aren't lines of a spectrum. Its quartiles are those of the wavenumbers among which its kinetic energy along that axis is shared once all atoms move. Inside the host's bands these are rough, since they rest mostly on the perfect crystal's force constants, and are no sharp lines. A small v is a vacancy.", "structure_in_r²SCAN": {"shape": "One H lies between the sites, with 1 S at 1.40 Å.", "point_group": "Cs", "atoms_Å": {"H#1": "0.000 0.000 0.000", "S#2": "-0.849 -0.490 0.995", "Mo#3": "-2.564 -1.481 2.717"}, "largest_force_left_eV/Å": 0.006}, "electrons_in_r²SCAN": {"net_spin_μB": 1, "moments_in_the_atoms'_spheres_μB": {"H#1": 0.06, "S#2": 0.06, "Mo#3": 0.47}, "least_gap_within_one_spin_at_the_k_point_eV": 0.96, "energies_of_other_net_spins_above_it_unrelaxed_eV": {"3 μB": 1.41}}, "top_of_the_host's_phonon_bands_in_r²SCAN": "476 cm⁻¹, from the force constants of a perfect cell of 120 sites. Those lack the long-range field of the longest longitudinal optical waves, which may lie higher, or in a gap. Without that field a gap among the optical bands can also close, and a mode in it then isn't listed.", "local_modes": [{"r²SCAN_wavenumber_cm⁻¹": 2088, "degeneracy": 1, "lies": "339% above the host's phonon bands", "motion": "It mainly stretches S#2–H#1.", "shares_of_its_kinetic_energy": {"H#1": 0.97, "S#2": 0.02}, "moves_for_a_longest_of_1": {"H#1": "0.60 0.35 -0.72"}, "changes_of_bonds_with_those_moves": {"H#1–S#2": 1.03}, "direction_of_H#1's_move": "44° from the c axis", "isotopes_in_r²SCAN": [{"change": "D in place of H at H#1", "wavenumber_cm⁻¹": 1495, "shift_cm⁻¹": -592.7, "ratio_of_H's_to_D's": 1.396}, {"change": "³⁴S in place of ³²S at S#2", "wavenumber_cm⁻¹": 2086, "shift_cm⁻¹": -1.5}], "anharmonic_in_r²SCAN": {"fundamental_cm⁻¹": 1834, "change_from_the_harmonic_%": -12.1, "first_overtone_cm⁻¹": 3370, "fundamental_with_D_cm⁻¹": 1368, "ratio_of_H's_to_D's": 1.341, "change_in_S#2–H#1_in_Å_and_energy_in_eV": ["-0.327 1.809", "-0.164 0.309", "0.000 0.000", "0.164 0.141", "0.327 0.375", "0.491 0.561", "0.654 0.673", "0.818 0.730"], "notes": ["So large a change makes both values rough.", "Of the terms that are left out, the neighbours' giving way to its mean pull would by itself lower it by roughly 3%."]}, "by_method_cm⁻¹": {"r²SCAN": 2088, "HSE06": 2246, "PBEsol": 1764, "RPBE": 1944}, "methods'_range_as_%_of_their_mean": 24.0}, {"r²SCAN_wavenumber_cm⁻¹": 631, "degeneracy": 1, "lies": "33% above the host's phonon bands", "motion": "H#1 moves across its bond to S#2: a bend, or wag.", "shares_of_its_kinetic_energy": {"H#1": 0.94, "S#2": 0.05}, "moves_for_a_longest_of_1": {"H#1": "0.57 0.40 0.72"}, "direction_of_H#1's_move": "44° from the c axis", "isotopes_in_r²SCAN": [{"change": "D in place of H at H#1", "no_value": "It then mixes with other modes, or no longer counts as local."}, {"change": "³⁴S in place of ³²S at S#2", "wavenumber_cm⁻¹": 630, "shift_cm⁻¹": -0.9}], "by_method_cm⁻¹": {"r²SCAN": 631, "HSE06": 649, "PBEsol": 537, "RPBE": 576}, "methods'_range_as_%_of_their_mean": 18.7}, {"r²SCAN_wavenumber_cm⁻¹": 530, "degeneracy": 1, "lies": "11% above the host's phonon bands", "motion": "H#1 moves across its bond to S#2: a bend, or wag.", "shares_of_its_kinetic_energy": {"H#1": 0.95}, "moves_for_a_longest_of_1": {"H#1": "0.53 -0.85 0.04"}, "direction_of_H#1's_move": "88° from the c axis", "isotopes_in_r²SCAN": [{"change": "D in place of H at H#1", "no_value": "It then mixes with other modes, or no longer counts as local."}], "by_method_cm⁻¹": {"r²SCAN": 530, "HSE06": 566, "PBEsol": 435, "RPBE": 475}, "methods'_range_as_%_of_their_mean": 26.1}], "light_atoms_in_r²SCAN": [{"atom": "H#1", "neighbours_Å": {"S#2": 1.397}, "principal_axes": [{"axis": "-0.60 -0.35 0.72", "force_constant_eV/Å²": 15.8, "own_wavenumber_cm⁻¹": 2062, "quartiles_cm⁻¹": [2090, 2090, 2090]}, {"axis": "-0.59 -0.41 -0.70", "force_constant_eV/Å²": 1.4, "own_wavenumber_cm⁻¹": 615, "quartiles_cm⁻¹": [630, 630, 630]}, {"axis": "-0.54 0.84 -0.05", "force_constant_eV/Å²": 1.01, "own_wavenumber_cm⁻¹": 521, "quartiles_cm⁻¹": [530, 530, 530]}], "harmonic_zero_point_energy_saved_by_D_meV": 57}], "bonds_by_method_Å": {"H#1–S#2": {"r²SCAN": 1.397, "HSE06": 1.382, "PBEsol": 1.445, "RPBE": 1.416}}, "host_crystal": {"primitive_cell_Å": ["3.1690 0.0000 0.0000", "-1.5845 2.7444 0.0000", "0.0000 0.0000 12.3240"], "supercell_matrices": {"72 sites": [[2, 4, 0], [2, -2, 0], [-1, 0, -1]]}}, "run_times": ["r²SCAN relaxation, force constants and local modes, in VASP, in the small cell (73 atoms): 3,844 s on 16 vCPUs (AMD EPYC).", "HSE06 relaxation and displacements, in VASP, in the small cell (73 atoms): 17,353 s on 32 vCPUs (AMD EPYC).", "PBEsol relaxation and displacements, in VASP, in the small cell (73 atoms): 1,769 s on 16 vCPUs (AMD EPYC).", "RPBE relaxation and displacements, in VASP, in the small cell (73 atoms): 1,160 s on 16 vCPUs (AMD EPYC).", "r²SCAN single point at another spin, in VASP, in the small cell (73 atoms): 231 s on 16 vCPUs (Intel Xeon)."]}